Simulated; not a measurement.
{"formula": "Ba5P2O2", "space_group": "Ima2", "property": "effective masses", "method": {"name": "r²SCAN+rVV10 without spin–orbit coupling or phonons, as the bare bands' conductivity masses, averaged over each edge's carriers at 300 K", "program": "The DFT code and BoltzTraP2 26.3.1", "known_error": "In our tests against HSE06 with spin–orbit coupling, r²SCAN's mean masses were 8% off for the electrons of 12 semiconductors and 13% off for the holes of nine, which were mostly too light."}, "notes": ["A carrier's mass is the harmonic mean over directions.", "The distance to the next band is the least at one k-point, among the states within 0.1 eV of the edge.", "Coordinates of k are in the reciprocal axes of the conventional cell.", "The remaining notes are on the crystal's structure and ground state.", "The gap in r²SCAN+rVV10 is typically 20 to 30% too narrow, by our tests."], "structure": {"cell": {"a": 20.496, "b": 7.504, "c": 7.192}, "sites": [["Ba", "4b", 0.25, 0.1206, 0], ["Ba", "8c", 0.0138, 0.2443, 0.1445], ["Ba", "8c", 0.1409, 0.5624, 0.9267], ["P", "8c", 0.1085, 0.5199, 0.3866], ["O", "4a", 0, 0, 0.4008], ["O", "4b", 0.25, 0.0676, 0.3553]], "relaxed_in": "r²SCAN+rVV10", "starting_structure": "a calculated one from the Alexandria database"}, "values": {"electron_mass_mₑ": 0.43, "electron_masses_by_direction_mₑ": {"along a": 0.3, "along c": 0.51, "along b": 0.59}, "electron_density_of_states_mass_mₑ": 0.41, "effective_density_of_conduction_states_at_300_K_per_cm3": 6.6e+18, "conduction_bottom_at": "Γ", "distance_to_the_next_conduction_band_eV": 0.21, "hole_mass_mₑ": 1.8, "hole_masses_by_direction_mₑ": {"along a": 1.1, "along c": 2.1, "along b": 4.1}, "hole_density_of_states_mass_mₑ": 4.7, "effective_density_of_valence_states_at_300_K_per_cm3": 2.5e+20, "valence_top_at": "near k = (0, 0.17, 0.17)", "distance_to_the_next_valence_band_eV": 0.04}, "ground_state": {"method": "r²SCAN+rVV10", "program": "dft", "energy_above_hull_meV_per_atom": 20, "magnetic_order": "none"}, "run_times": {"this_property": ["r²SCAN+rVV10 single point with band energies, 6 runs (18 atoms, 24 k-points): from 14 s (bands at 27 k-points) to 98 s (bands at 320 k-points) on 16 vCPUs (AMD EPYC), summing to 5.0 min.", "r²SCAN+rVV10 single point with band energies (18 atoms, 24 k-points, bands at 1 k-point): 19 s on 4 vCPUs (AMD EPYC).", "BoltzTraP2, band interpolation and Boltzmann transport (18 atoms, 9 bands, 441 irreducible k-points): 13 s on 4 vCPUs (AMD EPYC).", "Together these used 82 vCPU-minutes."]}}